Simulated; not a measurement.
{"formula": "CoIr", "space_group": "Pmmn", "property": "magnetic ground state among collinear orders", "method": {"name": "r²SCAN", "program": "dft", "known_error": "On metals of V to Ni other than oxides and halides in our tests, it told rightly whether a magnet has a net moment or is an antiferromagnet in 82 of 96, made strong magnets' net moments 14% too large on average, and gave moments to 13 of 22 that have no magnetic order. Its competing phases and elements may have used any of our builds. Put on one zero, their energies agreed within 0.13 meV per atom in nine of ten, but about one magnetic run in fifty ended in another state."}, "notes": ["The moments are spins alone, and a site's is that within a sphere whose radius is about 0.4 of its atom's shortest bond.", "The values with spin–orbit coupling rest on a further run, with no atom moved and the spins started along c. All the others leave it out.", "Moments that are too large can reverse the polarisation's sign, as they do in iron.", "r²SCAN puts the magnetic metals Cr, Fe and Co too low in energy beside many of their compounds, so one that has been made can seem unstable, most of all where that element is among its competing phases.", "In our tests r²SCAN made most magnetic metals' net moments too large, a few by over half. A weak moment can be several times too large, and even a large one may not be real."], "caution": "Some of these results are doubtful; see the notes after them.", "values": {"magnetic_order": "ferromagnetic", "kind_of_order_is_decided_in_this_method": true, "net_moment_μB_per_formula_unit": 2.25, "magnetisation_T": 1.02, "site_moments_μB": {"Co": 2.06, "Ir": 0.34}, "spin_polarisation_at_fermi_level_percent": -24, "with_spin_orbit": {"sizes_of_spin_moments_μB": {"Co": 2.05, "Ir": 0.34}, "net_spin_moment_μB_per_formula_unit": 2.24}, "without_it_on_the_same_k_points": {"sizes_of_spin_moments_μB": {"Co": 2.06, "Ir": 0.34}, "net_spin_moment_μB_per_formula_unit": 2.26}, "list_of_orders": [{"order": "parallel spins", "energy_meV_per_magnetic_atom": 0}, {"order": "spins opposed in none of the Co–Co pairs at 2.61 Å, none at 2.67 Å and all at 4.52 Å", "energy_meV_per_magnetic_atom": 75}, {"order": "spins opposed in half of the Co–Co pairs at 2.61 Å, none at 2.67 Å and all at 4.52 Å", "energy_meV_per_magnetic_atom": 105}, {"order": "spins opposed in half of the Co–Co pairs at 2.61 Å, none at 2.67 Å and none at 4.52 Å", "energy_meV_per_magnetic_atom": 149}, {"order": "spins opposed in all of the Co–Co pairs at 2.61 Å, none at 2.67 Å and all at 4.52 Å", "energy_meV_per_magnetic_atom": 192}]}, "structure": {"origin_choice": 2, "cell": {"a": 2.668, "b": 4.251, "c": 4.517}, "sites": [["Co", "2a", 0.25, 0.25, 0.0776], ["Ir", "2b", 0.25, 0.75, 0.4166]], "relaxed_in": "r²SCAN", "starting_structure": "a calculated one from the Alexandria database"}, "ground_state": {"method": "r²SCAN", "program": "dft", "energy_above_hull_meV_per_atom": 29}, "notes_on_the_results": {"notes": ["By their coarse meshes of k-points, the list's energies can be several meV off.", "The polarisation is averaged over about 0.1 eV, and is negative since it favours the minority spin.", "Another structure of this formula, one from the Materials Project in space group P-6m2, lies 18 meV per atom below the crystal.", "This is the lowest state found from 12 collinear starts. The list's distances and energies, per Co, are from rougher runs with fewer k-points, on the structure relaxed from parallel spins. With the two compared states relaxed and with the full k-points, the best other state lies 72 meV per Co higher. The list leaves out further states, from +170 up."]}}